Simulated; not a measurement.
{"formula": "NiTe4O12", "space_group": "P1", "property": "surface energy and band edges", "of": {"face": "(0 1 0)", "terminations": ["O, with O at 0.90 Å and Te2O at 1.23 Å beneath it as cut", "O, with O at 0.45 Å and O at 0.76 Å beneath it as cut"]}, "method": {"name": "r²SCAN+U (U = 2.4 eV on Ni) on a slab", "program": "dft"}, "notes": ["The cut parts a slightly buckled plane of atoms, and a face that ends in the whole plane can have very different values.", "The cut breaks 10.5 Te–O (1.95 to 2.38 Å) and 2.6 Ni–O (2.02 Å) bonds per nm², for the two new faces together.", "The slab's two sides differ, so its energy and stress are their means, and any pair of numbers is in the order of the terminations.", "With a U, the d or f electrons at a face may have several states, and no other was sought.", "The slab is bare and stoichiometric. A learned potential (PET-OMat) chose its cut.", "The values leave out spin–orbit coupling.", "The remaining notes are on the crystal's structure and ground state.", "In our tests on oxides of divalent Mn or Ni, the gap in r²SCAN with a U was mostly too narrow, by up to 1.8 eV.", "r²SCAN+U can choose the wrong magnetic order, or give one to a crystal that really has none."], "caution": "Some of these results are doubtful; see the notes after them.", "structure": {"cell": {"a": 5.043, "b": 5.523, "c": 7.533, "alpha": 84.01, "beta": 89.8, "gamma": 89.4}, "sites": [["Ni", "1a", -0.0008, 0.0019, 0.0007], ["Te", "1a", 0.0099, 0.3954, 0.6948], ["Te", "1a", 0.0235, 0.4051, 0.2242], ["Te", "1a", 0.4992, 0.8822, 0.6976], ["Te", "1a", 0.5105, 0.8741, 0.2154], ["O", "1a", 0.1258, 0.3436, 0.9294], ["O", "1a", 0.1802, 0.0167, 0.2432], ["O", "1a", 0.2054, 0.6895, 0.6274], ["O", "1a", 0.3004, 0.1798, 0.6201], ["O", "1a", 0.3651, 0.5568, 0.2704], ["O", "1a", 0.3626, 0.8589, 0.942], ["O", "1a", 0.6372, 0.8965, 0.4552], ["O", "1a", 0.686, 0.1556, 0.1241], ["O", "1a", 0.7066, 0.5879, 0.767], ["O", "1a", 0.806, 0.0743, 0.7616], ["O", "1a", 0.8228, 0.7072, 0.1313], ["O", "1a", 0.8693, 0.41, 0.4631]], "relaxed_in": "r²SCAN+U (U = 2.4 eV on Ni)", "starting_structure": "a calculated one from the Alexandria database", "slab": {"atoms": 51, "thickness_A": 16.5, "surface_cell": {"a": 5.04, "b": 7.53, "gamma": 90.2}}}, "values": {"mean_surface_energy_J_per_m2": null, "ionisation_energy_eV": null, "electron_affinity_eV": null}, "ground_state": {"method": "r²SCAN+U", "program": "dft", "energy_above_hull_meV_per_atom": 108, "magnetic_order": "ferromagnetic", "kind_of_order_is_decided_in_this_method": false}, "notes_on_the_results": {"notes": ["As cut, the slab seems to have an electric field inside, from a polar cut or from charge that passes between its sides, and it wasn't relaxed. Another termination of this face needn't have one. Such a field tilts a slab's levels, and makes its energy depend on its thickness. So its figures are unreliable, and none is given as a value.", "The remaining notes are on the crystal's structure and ground state.", "The magnetic order is undecided, since the lowest states are too close to rank with confidence."], "on_the_method": {"known_error": "None applies, since it gives no value."}}, "run_times": {"this_property": ["The learned potential PET-OMat, first guess at the structure, which DFT may not use (17 atoms): 10 s on 4 vCPUs (Intel Xeon).", "The learned potential PET-OMat, screening and relaxations of candidate slabs, 7 runs: from 71 s (at most 96 atoms, 1 face) to 5.3 min (at most 96 atoms, 13 faces) on 16 vCPUs, summing to 17 min.", "r²SCAN+U single point, 39 runs (spin-polarised): from 15 s (17 atoms, 144 k-points) to 57 min (102 atoms, 56 k-points, cell with vacuum) on 16 vCPUs, summing to 7.2 h.", "r²SCAN+U relaxation in a fixed cell, 6 runs (spin-polarised, cell with vacuum): from 2.6 min (51 atoms, 15 k-points, 7 steps) to 22 min (102 atoms, 25 k-points, 5 steps) on 16 vCPUs, summing to 66 min.", "r²SCAN+U single point with band energies, 3 runs (spin-polarised): from 44 s (17 atoms, 96 k-points, bands at 1 k-point) to 20 min (85 atoms, 77 k-points, bands at 29 k-points, cell with vacuum) on 16 vCPUs, summing to 30 min.", "r²SCAN+U single point with band energies (17 atoms, 32 k-points, bands at 1 k-point, spin-polarised): 49 s on 4 vCPUs (Intel Xeon).", "HSE06 single point (17 atoms, 32 k-points, spin-polarised): 51 s on 16 vCPUs (AMD EPYC).", "HSE06 single point, 2 runs (spin-polarised, cell with vacuum): 6.3 min (68 atoms, 9 k-points) and 17 min (51 atoms, 12 k-points) on 16 vCPUs.", "Together these used 153 vCPU-hours.", "These runs were for 10 cuts of its faces together."]}}